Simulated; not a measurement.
{"formula": "TlGdW2O8", "space_group": "C2/c", "property": "refractive index and optical absorption", "method": {"name": "r²SCAN by independent particles, moved to HSE06's gap, without excitons, local fields, phonons or spin–orbit coupling", "program": "dft", "known_error": "We have no test on magnets, and in our tests on 54 other crystals with direct gaps over 1.2 eV, it missed the refractive index measured below the gap by 3% on average."}, "notes": ["In a magnet one shift for all transitions is crude, and those within an ion's own shell, which colour many such crystals, are missing. If p, d or f levels of Tl and W form a band edge, spin–orbit coupling mixes them, which can brighten a weak or forbidden transition, though not one that parity forbids, and can shrink the spread between polarisations. r²SCAN misplaces the f levels of Gd, so the transitions from or to them are unreliable.", "The onsets share the error of HSE06's gap. In our tests on 35 oxides of early transition metals to which it gave over 4 eV, HSE06's gap was always wider than the measured one, mostly an edge of absorption, by 1.0 eV on average.", "Coordinates of k are in the reciprocal axes of the conventional cell.", "The remaining notes are on the crystal's structure and ground state.", "In a wide-gap oxide of Ti, V, Nb, Ta, Mo or W, the gap in r²SCAN is typically 0 to 15% below the measured edge of absorption, by our tests.", "r²SCAN can choose the wrong magnetic order, or give one to a crystal that really has none."], "caution": "The crystal's structure or ground state is in some doubt; see the notes after the results.", "values": {"refractive_index_at_long_wavelengths": 2.23, "electronic_permittivity": 4.98, "refractive_index_at_589_nm": 2.3, "refractive_index_at_589_nm_by_polarisation": {"at 64° from a": 2.27, "at 24° from c": 2.29, "along b": 2.34}, "birefringence_at_long_wavelengths": 0.065, "birefringence_at_589_nm": 0.071, "abbe_number": 24, "onset_of_direct_absorption_at_1_per_μm_eV": 4.53, "onset_above_band_gap_eV": 0.19, "onset_of_direct_absorption_at_10_per_μm_eV": 4.74, "direct_absorption_at_589_nm_per_μm": 0, "efficiency_of_an_ideal_solar_cell_0.5_μm_thick_by_direct_absorption_percent": 0.0}, "structure": {"cell": {"a": 10.746, "b": 10.557, "c": 7.571, "beta": 130.64}, "sites": [["Tl", "4e", 0, 0.2056, 0.25], ["Gd", "4e", 0, 0.7728, 0.25], ["W", "8f", 0.1951, 0.4991, 0.733], ["O", "8f", 0.0245, 0.3936, 0.9725], ["O", "8f", 0.1295, 0.0793, 0.6909], ["O", "8f", 0.1889, 0.4283, 0.4406], ["O", "8f", 0.2286, 0.1566, 0.1303]], "relaxed_in": "r²SCAN", "starting_structure": "a calculated one from the Materials Project"}, "ground_state": {"method": "r²SCAN", "program": "dft", "energy_above_hull_meV_per_atom": 0, "magnetic_order": "antiferromagnetic", "kind_of_order_is_decided_in_this_method": false}, "notes_on_the_results": {"notes": ["Every transition is moved up by 0.73 eV, which makes the least direct gap 4.43 eV, as in HSE06. The band gap in HSE06 is 4.33 eV, and without phonons nothing is absorbed between the two.", "The transition across r²SCAN's least direct gap, at a point near k = (0.02, 1, −0.15), is weak: its Kane energy 2|p|²/m is 0.07 eV, as a mean over polarisations. The first transition at that point whose mean Kane energy is 1 eV or more lies 1.00 eV higher.", "Some polarisation reaches 1 per μm at 4.51 eV, and at 4.67 eV all of them do, a spread of 0.16 eV. The first polarisation lies along b and the last at 13° from a, 90° apart.", "Up to 11 eV, the mean ε₂, smoothed by 0.1 eV, has a peak of 8.1 at 6.0 eV.", "The remaining notes are on the crystal's structure and ground state.", "The magnetic order is undecided, since the lowest states are too close to rank with confidence."]}, "run_times": {"this_property": ["HSE06 single point with band energies (24 atoms, 16 k-points, bands at 4 k-points, spin-polarised): 99 s on 16 vCPUs (Intel Xeon).", "r²SCAN single point with independent-particle optics (24 atoms, 5×5×5 k-mesh, 222 bands, k·p interpolation between the k-points, spin-polarised): 3.9 min on 16 vCPUs (Intel Xeon).", "r²SCAN single point with independent-particle optics (24 atoms, 5×5×5 k-mesh, 1 k-point for the optics, 85 empty bands, spin-polarised): 2.9 min on 16 vCPUs (Intel Xeon).", "Together these used 2.3 vCPU-hours."]}}